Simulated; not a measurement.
{"formula": "Rb3BrClF", "space_group": "P2_1/m", "property": "relaxed structure and formation energy", "method": {"name": "r²SCAN+rVV10", "program": "dft"}, "notes": ["A learned potential took the relaxation's first steps, and DFT finished it. No distortion of lower symmetry was looked for, except any that an order of spins or orbitals brings, so the crystal may be unstable against one.", "The hull is built from a list of measured and predicted phases of these elements, in the same method. Most of those were relaxed by a learned potential and then loosely by DFT, which in a few left the potential's cell as it was.", "A label such as Rb1 counts that element's sites, in the structure's order.", "The formation energy is relative to bcc Rb, solid Br₂, Cl₂ molecules and F₂ molecules.", "Our list of phases has no other structure of this formula, so none was compared.", "The gap of a halide in r²SCAN+rVV10 is typically 25 to 35% too narrow, by our tests."], "values": {"formation_energy_eV_per_atom": -2.367, "energy_above_hull_meV_per_atom": 27, "cohesive_energy_eV_per_atom": 3.4, "band_gap_eV": 5.18, "gap_is_direct": true, "least_direct_gap_eV": 5.18, "density_g_per_cm3": 3.35, "volume_Å3_per_atom": 32.28, "magnetic_order": "none", "dimensions_of_bonding": 3, "is_polar": false, "nearest_neighbours_Å": {"Rb–F": 2.68, "Rb–Cl": 3.25, "Rb–Br": 3.43}, "neighbours": {"Rb1": "1 F at 2.68 Å, 3 Cl (2 at 3.25 and 1 at 3.27 Å) and 2 Br at 3.45 Å [RbFCl₃Br₂ octahedron, angles 84 to 94°]", "Rb2": "3 F (2 at 2.73 and 1 at 2.81 Å) and 3 Br at 3.54 Å [RbF₃Br₃ octahedron, angles 81 to 115°]", "Rb3": "1 F at 2.76 Å, 3 Cl (2 at 3.25 and 1 at 3.28 Å) and 2 Br at 3.43 Å [RbFCl₃Br₂ octahedron, angles 84 to 97°]", "Br": "7 Rb (2 at 3.43, 2 at 3.45 and 3 at 3.54 Å)", "Cl": "6 Rb (4 at 3.25, 1 at 3.27 and 1 at 3.28 Å)", "F": "5 Rb at 2.68 to 2.81 Å"}, "shortest_distances_of_other_pairs_Å": {"Rb–Rb": 3.73}, "lowest_mixture_of_other_formulas": [{"formula": "RbBr", "space_group": "Pm-3m", "share_of_atoms": 0.333, "formation_energy_eV_per_atom": -1.985, "structure_is_from": "the Materials Project"}, {"formula": "RbCl", "space_group": "Pm-3m", "share_of_atoms": 0.333, "formation_energy_eV_per_atom": -2.282, "structure_is_from": "the Materials Project"}, {"formula": "RbF", "space_group": "Fm-3m", "share_of_atoms": 0.333, "formation_energy_eV_per_atom": -2.916, "structure_is_from": "the Materials Project"}], "energy_above_that_mixture_meV_per_atom": 27}, "structure": {"cell": {"a": 7.729, "b": 4.606, "c": 11.131, "beta": 102.16}, "sites": [["Rb", "2e", 0.0423, 0.25, 0.1749], ["Rb", "2e", 0.2037, 0.25, 0.5285], ["Rb", "2e", 0.5637, 0.25, 0.1863], ["Br", "2e", 0.6576, 0.25, 0.6732], ["Cl", "2e", 0.2404, 0.25, 0.9424], ["F", "2e", 0.8744, 0.25, 0.3629]], "relaxed_in": "r²SCAN+rVV10", "before_relaxation": {"source": "a calculated one from the Alexandria database", "space_group": "P2_1/m", "cell": {"a": 7.985, "b": 4.632, "c": 11.572, "beta": 102.32}, "sites": [["Rb", "2e", 0.0413, 0.25, 0.1758], ["Rb", "2e", 0.2063, 0.25, 0.5254], ["Rb", "2e", 0.5669, 0.25, 0.1814], ["Br", "2e", 0.6505, 0.25, 0.6767], ["Cl", "2e", 0.2375, 0.25, 0.9473], ["F", "2e", 0.8742, 0.25, 0.3622]]}}, "notes_on_the_results": {"notes": ["The RbBr in the mixture lies 3 meV per atom below its usual form, which is in space group Fm-3m (COD 9009737).", "The RbCl in the mixture lies 5 meV per atom below its usual form, which is in space group Fm-3m (COD 9009736).", "No moments survive from a start with parallel spins.", "The band gap is direct, at Γ."], "on_the_method": {"known_error": "On compounds with a large volume per atom in our tests, it missed measured formation enthalpies by 0.06 eV per atom and volumes by 1.7% on average. Its competing phases and elements may have used any of our builds. Put on one zero, their energies agreed within 0.13 meV per atom in nine of ten, but about one magnetic run in fifty ended in another state."}}, "run_times": {"relaxation_and_ground_state": ["The learned potential PET-MAD, first guess at the structure, which DFT may not use (12 atoms): 13 s on 4 vCPUs (AMD EPYC).", "r²SCAN+rVV10 single point (12 atoms, 24 k-points, spin-polarised): 17 s on 4 vCPUs (Intel Xeon).", "r²SCAN+rVV10 single point (12 atoms, 100 k-points): 10 s on 16 vCPUs (Intel Xeon).", "r²SCAN+rVV10 relaxation (12 atoms, 24 k-points, 5 steps): 15 s on 16 vCPUs (Intel Xeon).", "r²SCAN+rVV10 single point with band energies (12 atoms, 24 k-points, bands at 68 k-points): 12 s on 16 vCPUs (Intel Xeon).", "r²SCAN+rVV10 single point with band energies (12 atoms, 24 k-points, bands at 5 k-points): 18 s on 4 vCPUs (Intel Xeon).", "Together these used 13 vCPU-minutes."]}}